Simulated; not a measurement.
{"material": "amorphous Al₈₀B₁₀Si₁₀ oxide", "family": "silicate glasses and oxynitrides", "design": {"base": "Al", "second": "Si", "second_percent": 10, "third": "B", "third_percent": 10, "fourth": null, "fourth_percent": 0, "nitrogen": 0}, "nominal_atomic_percent": {"Al": 31.37, "B": 3.92, "O": 60.78, "Si": 3.92}, "method": "The learned potential PET-MAD-S 1.6 cooled 6 melts of about 102 atoms (starting temperature 3400 to 3900 K) at 94 to 110 K/ps, with its pressure corrected to DFT's, to 45% of their starting temperature, and then to 300 K in a few ps. r²SCAN+rVV10 then relaxed each glass's atoms and volume at 0 K. Springs kept the hot anions from pairing. So fast a quench leaves more disorder than a real glass has, and the composition may really crystallise or unmix. VASP then calculated the cells in r²SCAN+rVV10 at one k-point, without spin. A cell counts as relaxed if no force is over 0.15 eV/Å. A learned potential proposes how the ions follow a strain or a field, and directions in which it slides are pinned. That can leave one cell's modulus a fifth too high. The moduli are Voigt's averages, an upper bound. Neighbours are counted within 1.32 times the cation's usual distance to its three nearest anions, and their means are over the cations. The mean bond length averages each kind of bond's median. The formation energy is from the elements' crystals and molecules, whose runs had their own cutoff and k-meshes, with no correction. The electrons' responses are plain r²SCAN's. The spectrum is of independent electrons on a finer mesh, with the empty bands raised by HSE06's shift. Tauc's line is fitted where α is 30,000 to 200,000 per cm, and no gap is given where it ends well below the cells' lowest transitions. The index is at 633 nm, from ε∞ in a finite field, with that spectrum's dispersion.", "check_against_measurements": {"summary": "Against measurements on dense films and bulk glasses of oxides and oxynitrides, this method's mean error, and its root-mean-square error in a change, were: density 1% low and 5% (45 cases); Young's modulus 18% low and 21% (29 cases); index 1% high and 3% (34 cases); dielectric constant κ 3% low and 37% (76 cases); Tauc gap 13% low and 23% (31 cases, and 1 with no value). Over amorphous materials of all sorts, they were 1% high and 2% for 50 bond lengths, and 1% high and 13% for 53 coordination numbers. No formation energy or thermal conductivity was compared.", "properties": {"density": {"bar": "met", "least_change_taken_as_resolved": "12%"}, "Young's modulus": {"bar": "missed, with an error in a change of 21% (23% among films), against a bar of 11% and 64% for predicting no change", "least_change_taken_as_resolved": "26%"}, "refractive index": {"bar": "missed, with an error in a change of 4.1% among films, against a bar of 3.5% and 19% for predicting no change", "least_change_taken_as_resolved": "7%"}, "dielectric constant κ": {"bar": "missed, with an error in a change of 37% (45% among films), against a bar of 15% and 90% for predicting no change", "least_change_taken_as_resolved": "45%"}, "Tauc gap": {"bar": "missed, with an error in a change of 23%, against a bar of 9% and 39% for predicting no change", "least_change_taken_as_resolved": "26%"}, "mean bond length": {"bar": "missed, with an error in a change of 2.7% among films, against a bar of 2% and 22% for predicting no change", "least_change_taken_as_resolved": "4%"}, "mean coordination number": {"bar": "missed, with an error in a change of 13% (15% among films), against a bar of 10% and 69% for predicting no change", "least_change_taken_as_resolved": "17%"}}}, "density_g_per_cm3": {"mean": 2.927, "standard_error": 0.05, "cells": 6}, "youngs_modulus_gpa": {"mean": 134.684, "standard_error": 8.631, "cells": 6}, "refractive_index": {"mean": 1.632, "standard_error": 0.003, "cells": 4}, "static_dielectric_constant": {"mean": 7.438, "standard_error": 0.224, "cells": 4}, "tauc_gap_ev": {"mean": 5.859, "standard_error": 0.07, "cells": 4}, "mean_coordination": {"mean": 4.383, "standard_error": 0.058, "cells": 6}, "mean_bond_length_angstrom": {"mean": 1.764, "standard_error": 0.006, "cells": 6}, "formation_energy_ev_per_atom": {"mean": -3.105, "standard_error": 0.006, "cells": 6}, "reuss_lower_bound_on_youngs_modulus_gpa": 122.304, "neighbours": {"Al": {"O": {"number": 4.578, "median_distance_angstrom": 1.811}}, "B": {"O": {"number": 3.167, "median_distance_angstrom": 1.392}}, "O": {"Al": {"number": 2.363, "median_distance_angstrom": 1.811}, "B": {"number": 0.204, "median_distance_angstrom": 1.392}, "Si": {"number": 0.261, "median_distance_angstrom": 1.632}}, "Si": {"O": {"number": 4.042, "median_distance_angstrom": 1.632}}}, "spectrum": {"note": "Near and below the gap it includes the defect states that so fast a quench leaves.", "photon_energy_ev": [4.9, 5.4, 5.9, 6.4, 6.9, 7.4, 7.9, 8.4, 8.9], "epsilon_2": [0.0, 0.004, 0.025, 0.071, 0.171, 0.326, 0.499, 0.736, 0.913]}, "notes_on_the_results": {"remarks": ["HSE06's highest filled and lowest empty levels at Γ, which may be a defect's, lie 5.38, 5.55, 5.66, 5.42 eV apart in the cells. It puts the six levels on each side of the gap 1.16 eV further apart, on average, than r²SCAN does.", "Tauc's line is fitted to the cells' mean r²SCAN spectrum of independent electrons, raised by that much, where α is 30,000 to 200,000 cm⁻¹. α first reaches 10,000 cm⁻¹ at 6.35 eV and 100,000 cm⁻¹ at 7.85 eV.", "The cells' own indices are 1.627, 1.639, 1.633, 1.629, and those cells' mean density is 2.935 g/cm³."]}, "run_times": ["melt and quench on the learned potential PET-MAD-S 1.6 (with VASP's single points, to correct its pressure), 6 runs (102 atoms): 4,654 to 7,588 s each on 4 vCPUs (AMD EPYC, Intel Xeon).", "r²SCAN+rVV10 relaxation in VASP, 6 runs (102 atoms): 161 to 585 s each on 16 vCPUs (AMD EPYC, Intel Xeon).", "r²SCAN response to a field in VASP, 4 runs (102 atoms): 647 to 966 s each on 16 vCPUs (AMD EPYC, Intel Xeon).", "r²SCAN+rVV10 force constants in VASP, 4 runs (102 atoms): 409 to 710 s each on 16 vCPUs (AMD EPYC, Intel Xeon).", "r²SCAN+rVV10 elastic constants in VASP, 6 runs (102 atoms): 521 to 1,031 s each on 16 vCPUs (AMD EPYC, Intel Xeon).", "HSE06 levels in VASP, 4 runs (102 atoms): 120 to 138 s each on 16 vCPUs (AMD EPYC, Intel Xeon).", "r²SCAN optical spectrum in VASP, 4 runs (102 atoms): 317 to 474 s each on 16 vCPUs (Intel Xeon)."]}